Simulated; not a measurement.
{"formula": "Pb4MgTi2WO12", "space_group": "I4/mmm", "property": "relaxed structure and formation energy", "method": {"name": "r²SCAN", "program": "dft", "known_error": "On oxides and halides in our tests, it missed measured formation enthalpies by 0.07 eV per atom and volumes by 1% on average. Its competing phases and elements may have used any of our builds. Put on one zero, their energies agreed within 0.13 meV per atom in nine of ten, but about one magnetic run in fifty ended in another state."}, "notes": ["A learned potential took the relaxation's first steps, and DFT finished it. No distortion of lower symmetry was looked for, except any that an order of spins or orbitals brings, so the crystal may be unstable against one.", "The values with spin–orbit coupling rest on a further run, with no atom moved. All the others leave it out. In our tests on four compounds of Pb, formation energies lay 0.12 eV per atom below measured enthalpies on average without the coupling, and 0.03 below with it.", "The hull is built from a list of measured and predicted phases of these elements, in the same method. Most of those were relaxed by a learned potential and then loosely by DFT, which in a few left the potential's cell as it was.", "In our tests the cohesive energies of 22 transition metals missed by 0.4 eV per atom on average, and a compound carries its elements' errors in proportion.", "Without spin–orbit coupling, which lowers free atoms of Tl, Pb, Bi and Po, the cohesive energy is too high.", "A label such as O1 counts that element's sites, in the structure's order.", "Our list of phases has no other structure of this formula, so none was compared.", "The relaxed crystal is itself among the listed phases, one from the Materials Project.", "The gap in r²SCAN is typically 20 to 30% too narrow, by our tests."], "caution": "Some of these results are doubtful; see the notes after them.", "structure": {"cell": {"a": 5.598, "c": 15.931}, "sites": [["Pb", "8g", 0, 0.5, 0.1271], ["Mg", "2a", 0, 0, 0], ["Ti", "4e", 0, 0, 0.2433], ["W", "2b", 0, 0, 0.5], ["O", "4e", 0, 0, 0.1294], ["O", "4e", 0, 0, 0.3776], ["O", "8f", 0.25, 0.25, 0.25], ["O", "8h", 0.2595, 0.2595, 0]], "relaxed_in": "r²SCAN", "before_relaxation": {"source": "a calculated one from the Materials Project", "space_group": "I4/mmm", "cell": {"a": 5.671, "c": 16.135}, "sites": [["Pb", "8g", 0, 0.5, 0.1271], ["Mg", "2a", 0, 0, 0], ["Ti", "4e", 0, 0, 0.2429], ["W", "2b", 0, 0, 0.5], ["O", "4e", 0, 0, 0.1295], ["O", "4e", 0, 0, 0.3773], ["O", "8f", 0.25, 0.25, 0.25], ["O", "8h", 0.2581, 0.2581, 0]]}}, "values": {"formation_energy_eV_per_atom": -2.296, "energy_above_hull_meV_per_atom": 26, "cohesive_energy_eV_per_atom": 5.52, "band_gap_eV": 2.21, "density_g_per_cm3": 8.81, "volume_Å3_per_atom": 12.48, "magnetic_order": "none", "formation_energy_with_spin_orbit_eV_per_atom": -2.223, "band_gap_with_spin_orbit_eV": 2.18, "dimensions_of_bonding": 3, "is_polar": false, "nearest_neighbours_Å": {"Ti–O": 1.81, "W–O": 1.9, "Mg–O": 2.05, "Pb–O": 2.78}, "neighbours": {"Pb": "12 O (4 at 2.78, 4 at 2.80 and 4 at 2.83 Å) [PbO₁₂ cuboctahedron]", "Mg": "6 O (4 at 2.05 and 2 at 2.06 Å) [MgO₆ octahedron]", "Ti": "6 O (1 at 1.81, 4 at 1.98 and 1 at 2.14 Å) [TiO₆ octahedron, uneven bonds, angles 87 to 93°]", "W": "6 O (4 at 1.90 and 2 at 1.95 Å) [WO₆ octahedron]", "O1": "1 Ti at 1.81 Å, 1 Mg at 2.06 Å and 4 Pb at 2.80 Å", "O2": "1 W at 1.95 Å, 1 Ti at 2.14 Å (W–O–Ti 180°) and 4 Pb at 2.80 Å", "O3": "2 Ti at 1.98 Å (180° apart) and 4 Pb at 2.78 Å", "O4": "1 W at 1.90 Å, 1 Mg at 2.05 Å and 4 Pb at 2.83 Å"}, "shortest_distances_of_other_pairs_Å": {"Pb–Ti": 3.36, "Pb–Mg": 3.45, "Pb–W": 3.45, "Mg–Ti": 3.88, "Pb–Pb": 3.92, "Mg–W": 3.96, "Ti–Ti": 3.96}, "lowest_mixture_of_other_formulas": [{"formula": "PbTiO3", "space_group": "P4mm", "share_of_atoms": 0.5, "formation_energy_eV_per_atom": -2.544, "structure_is_from": "the Materials Project"}, {"formula": "Pb2MgWO6", "space_group": "Pnma", "share_of_atoms": 0.5, "formation_energy_eV_per_atom": -2.101, "structure_is_from": "the Materials Project"}], "energy_above_that_mixture_meV_per_atom": 26}, "notes_on_the_results": {"notes": ["Through its 12 O, Pb shares faces with 6 Pb, 2 Mg, 4 Ti and 2 W, and corners with 12 Pb. Through its 6 O, Mg shares faces with 8 Pb, and corners with 2 Ti and 4 W. Through its 6 O, Ti shares faces with 8 Pb, and corners with 1 Mg, 4 Ti (Ti–O–Ti 180°) and 1 W. Through its 6 O, W shares faces with 8 Pb, and corners with 4 Mg and 2 Ti.", "The formation energy is relative to fcc Pb, hcp Mg, ω-Ti (lower in r²SCAN than its usual form), bcc W and O₂ molecules.", "No moments survive from a start with parallel spins.", "Whether the band gap is direct is left open, since the calculated cell is nearly 2 copies of a smaller one, whose bands it folds together."]}, "run_times": {"relaxation_and_ground_state": ["r²SCAN single point, 3 runs (20 atoms): from 5 s (32 k-points) to 15 s (147 k-points) on 4 vCPUs, summing to 34 s.", "r²SCAN relaxation (20 atoms, 32 k-points, 5 steps): 15 s on 4 vCPUs (Intel Xeon).", "r²SCAN single point with band energies, 2 runs (20 atoms, 32 k-points): 9 s (bands at 16 k-points) and 39 s (bands at 51 k-points) on 4 vCPUs.", "r²SCAN+SOC single point with band energies (20 atoms, 32 k-points, bands at 6 k-points): 14 s on 4 vCPUs (AMD EPYC 9R45).", "Together these used 7.4 vCPU-minutes."]}}